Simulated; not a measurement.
{"formula": "LaYCo3", "space_group": "Cmcm", "property": "altermagnetism and spin splitting", "method": {"name": "r²SCAN", "program": "dft", "known_error": "Its classing of a given order agreed with a second analysis for all 137 antiferromagnets in our tests, so it is as sure as the calculated order and structure."}, "notes": ["The remaining notes are on the crystal's structure and ground state.", "r²SCAN puts the magnetic metals Cr, Fe and Co too low in energy beside many of their compounds, so one that has been made can seem unstable, most of all where that element is among its competing phases.", "r²SCAN can give a metal moments that are too large, or that the real one lacks, and can choose the wrong order."], "caution": "The crystal's structure or ground state is in some doubt; see the notes after the results.", "values": {"is_altermagnet": false, "largest_spin_moment_within_a_sphere_μB": 1.69}, "structure": {"cell": {"a": 4.278, "b": 23.612, "c": 3.975}, "sites": [["La", "4c", 0, 0.0726, 0.25], ["Y", "4c", 0, 0.7933, 0.25], ["Co", "4c", 0, 0.3772, 0.25], ["Co", "4c", 0, 0.4754, 0.25], ["Co", "4c", 0, 0.669, 0.25]], "relaxed_in": "r²SCAN", "starting_structure": "a calculated one from the Alexandria database"}, "ground_state": {"method": "r²SCAN", "program": "dft", "energy_above_hull_meV_per_atom": 88, "magnetic_order": "antiferromagnetic"}, "notes_on_the_results": {"notes": ["In the calculated order, spins are parallel out to 4.01 Å, and opposed in all of the Co1–Co1 pairs at 4.28 Å and in all of the Co2–Co2 pairs at 4.28 Å. An element's sites are numbered as they come in the structure. The real crystal's pattern can be another.", "It isn't an altermagnet, since a translation takes one spin's atoms to the other's, which makes the two spins' bands the same at every k-point. None of the orders that were searched is one.", "The remaining notes are on the crystal's structure and ground state.", "In its magnetic order, a distortion shifts atoms by up to 0.03 Å, which is averaged out in the structure that is given."]}}